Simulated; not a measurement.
{"formula": "La9In3N2", "space_group": "P-3m1", "property": "plasma frequency and Fermi velocity", "method": {"name": "r²SCAN", "program": "The DFT code and BoltzTraP2 26.3.1", "known_error": "In our tests on 28 metals, its plasma frequencies missed the measured ones by 13% in the median and were mostly too high, most of all in the magnets Fe and FeSn, at 1.7 and 2.6 times the measured."}, "notes": ["BoltzTraP2 interpolated the bands from 394 irreducible k-points. The sums over the Fermi surface are at 300 K, without spin–orbit coupling. The plasma frequency is Drude's, unscreened. All electrons are taken to have one mean free path λ, which isn't calculated. Correlations that make electrons heavier are left out.", "These are the figures of the magnetic order that is given, and can change much with that order."], "caution": "The crystal's structure or ground state is in some doubt; see the notes after the results.", "values": {"plasma_frequency_eV": 2.5, "rms_fermi_velocity_1e5_m_per_s": 3.36, "resistivity_times_mean_free_path_1e-16_ohm_m2": 27.9, "lowest_plasma_frequency_eV": 2.37, "highest_plasma_frequency_eV": 2.75, "resistivity_times_mean_free_path_along_best_axis_1e-16_ohm_m2": 23.4, "resistivity_times_mean_free_path_along_worst_axis_1e-16_ohm_m2": 30.9, "spin_polarisation_of_current_percent": -9}, "structure": {"cell": {"a": 7.26, "c": 8.89}, "sites": [["La", "3e", 0.5, 0, 0], ["La", "6i", 0.1718, 0.8282, 0.3278], ["In", "1a", 0, 0, 0], ["In", "2d", "1/3", "2/3", 0.6662], ["N", "2d", "1/3", "2/3", 0.1715]], "relaxed_in": "r²SCAN", "starting_structure": "a calculated one from the Alexandria database"}, "ground_state": {"method": "r²SCAN", "program": "dft", "energy_above_hull_meV_per_atom": 34, "magnetic_order": "ferromagnetic", "kind_of_order_is_decided_in_this_method": false}, "notes_on_the_results": {"notes": ["The plasma frequency is 2.37 eV in the ab plane and 2.75 along c, with a root mean square of 2.50.", "The resistivity times λ is 30.9 × 10⁻¹⁶ Ω m² in the ab plane and 23.4 along c, with a harmonic mean of 27.9.", "The mean plasma frequency is 1.69 eV for the majority spin and 1.84 eV for the minority spin, which add in squares. In these sums the two spins have 0.33 and 0.29 states per eV and atom, with root-mean-square velocities of 3.12 and 3.61 × 10⁵ m/s. With one relaxation time, the current's spin polarisation is 9%, in favour of the minority spin.", "The remaining notes are on the crystal's structure and ground state.", "The magnetic order is undecided, since a rougher run with opposed spins, which are slight within the atomic spheres, ended near or below parallel spins and wasn't followed up. DFT often gives a metal weak moments that the real one lacks, so this one's may not be real."]}, "run_times": {"this_property": ["r²SCAN single point with band energies, 7 runs (14 atoms, 288 k-points, spin-polarised): from 41 s (bands at 31 k-points) to 1.9 min (bands at 320 k-points) on 16 vCPUs (AMD EPYC), summing to 9.9 min.", "BoltzTraP2, band interpolation and Boltzmann transport, 4 runs (14 atoms): from 4 s (17 bands, 31 irreducible k-points) to 6 s (22 bands, 394 irreducible k-points) on 4 vCPUs (AMD EPYC), summing to 20 s.", "Together these used 2.7 vCPU-hours."]}}